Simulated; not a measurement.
{"formula": "SrCuSb", "space_group": "P6_3/mmc", "property": "dielectric response", "method": {"name": "r²SCAN perturbation theory for the field, and r²SCAN+rVV10 finite displacements for the vibrations, at 0 K", "program": "dft", "known_error": "In our tests against measurements, in r²SCAN, electronic permittivities were typically 5% off (81 crystals)."}, "caution": "Some of these results are doubtful; see the notes after them.", "structure": {"cell": {"a": 4.494, "c": 8.806}, "sites": [["Sr", "2a", 0, 0, 0], ["Cu", "2c", "1/3", "2/3", 0.25], ["Sb", "2d", "1/3", "2/3", 0.75]], "relaxed_in": "r²SCAN+rVV10", "starting_structure": "a calculated one from the Materials Project"}, "values": {"static_permittivity": null, "electronic_permittivity": null, "ionic_permittivity": null, "refractive_index": null, "principal_refractive_indices": null, "birefringence": null, "reflectance_below_the_gap": null, "electronic_polarisability_Å3_per_formula_unit": null, "static_permittivity_tensor": null, "electronic_permittivity_tensor": null, "born_charges_e": null, "infrared_active_frequencies_cm-1": null, "permittivity_that_each_adds": null, "other_optical_frequencies_cm-1": null, "highest_polar_longitudinal_frequency_cm-1": null}, "ground_state": {"method": "r²SCAN+rVV10", "program": "dft", "energy_above_hull_meV_per_atom": 0, "magnetic_order": "none"}, "notes_on_the_results": {"notes": ["The numbers that follow are only as calculated, and are too unsure to count as results. In r²SCAN+rVV10 the gap is only 0.05 eV, which is too small for us to rely on the response to a field.", "Electronic permittivity ε∞, with the ions held: 13.87 in the plane of a and b and 9.64 along c, with a mean of 12.46. Well below the gap and above the vibrations, the mean gives a refractive index of 3.529, and the birefringence is 0.619, with the lower index for a field along c. The least direct gap is only 0.77 eV in r²SCAN, whose gaps are usually too narrow, so the electronic permittivity and the figures that follow from it may be too large. In our tests r²SCAN's ε∞ was 7% above measurement in GaAs, but 29% in Cu₂O, whose band edge has d states.", "Born charges in e, as means over directions: Sr +2.46 (principal values +2.23, +2.23 and +2.93), Cu +0.37 (principal values −0.16, +0.64 and +0.64), Sb −2.83.", "Static permittivity, with the ions free and the cell held: 18.4 in the plane of a and b and 16.2 along c, with a mean of 17.7. Of the 5.21 that the ions add to the mean permittivity, 2.30 comes from the vibration at 115 cm⁻¹ (kinetic energy 67% Sr, 17% Cu and 16% Sb), 2.03 from that at 128 cm⁻¹ (67% Sr and 29% Sb) and 0.72 from that at 188 cm⁻¹ (60% Cu and 39% Sb). The lowest vibration that adds 0.1 or more is at 86 cm⁻¹ (72% Cu and 27% Sb), and adds 0.16. The polar vibrations' mean frequency, weighted by what each adds and taken over inverse squares, is 124 cm⁻¹.", "Optical vibrations at Γ, without the longitudinal shift, in cm⁻¹: 68 (×2), 86, 86*, 96 (×2), 106, 115* (×2), 128*, 157, 188* (×2), 189 (×2). Those marked * are infrared-active. The lowest optical vibration's kinetic energy is 61% Sb and 39% Cu, and the highest one's 61% Cu and 39% Sb. With the field that a long polar wave brings, the highest frequency in any direction is 196 cm⁻¹, and that vibration's kinetic energy is 51% Cu and 46% Sb.", "Spin–orbit coupling closes the gap in r²SCAN+rVV10, so these values, which leave it out, may be far off.", "The remaining notes are on the crystal's structure and ground state.", "In r²SCAN+rVV10, a gap as narrow as this crystal's is often half the real one, or less."]}, "run_times": {"this_property": ["r²SCAN+rVV10 finite-difference Γ-point phonons with their ground state (6 atoms, 405 k-points): 36 s on 16 vCPUs (AMD EPYC).", "r²SCAN DFPT permittivity and Born charges with their ground state (6 atoms, 405 k-points, 1,372-point k-mesh for the density and further k-points of its own for the field's response): 2.0 min on 16 vCPUs (AMD EPYC).", "Together these used 42 vCPU-minutes."]}}